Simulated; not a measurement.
{"formula": "LaNiIrGe2", "space_group": "I-4m2", "property": "plasma frequency and Fermi velocity", "method": {"name": "r²SCAN", "program": "The DFT code and BoltzTraP2 26.3.1", "known_error": "In our tests on 28 metals, its plasma frequencies missed the measured ones by 13% in the median and were mostly too high, most of all in the magnets Fe and FeSn, at 1.7 and 2.6 times the measured."}, "notes": ["BoltzTraP2 interpolated the bands from 525 irreducible k-points. The sums over the Fermi surface are at 300 K, without spin–orbit coupling. The plasma frequency is Drude's, unscreened. All electrons are taken to have one mean free path λ, which isn't calculated. Correlations that make electrons heavier are left out.", "These are the figures of the magnetic order that is given, and can change much with that order.", "The remaining notes are on the crystal's structure and ground state.", "r²SCAN can give a metal moments that are too large, or that the real one lacks, and can choose the wrong order."], "caution": "The crystal's structure or ground state is in some doubt; see the notes after the results.", "values": {"plasma_frequency_eV": 4.03, "rms_fermi_velocity_1e5_m_per_s": 5.42, "resistivity_times_mean_free_path_1e-16_ohm_m2": 17.4, "lowest_plasma_frequency_eV": 3.38, "highest_plasma_frequency_eV": 5.08, "resistivity_times_mean_free_path_along_best_axis_1e-16_ohm_m2": 11.4, "resistivity_times_mean_free_path_along_worst_axis_1e-16_ohm_m2": 23.6, "spin_polarisation_of_current_percent": 13}, "structure": {"cell": {"a": 4.155, "c": 10.544}, "sites": [["La", "2a", 0, 0, 0], ["Ni", "2c", 0, 0.5, 0.25], ["Ir", "2d", 0, 0.5, 0.75], ["Ge", "4e", 0, 0, 0.3714]], "relaxed_in": "r²SCAN", "starting_structure": "a calculated one from the Alexandria database"}, "ground_state": {"method": "r²SCAN", "program": "dft", "energy_above_hull_meV_per_atom": 83, "magnetic_order": "ferromagnetic"}, "notes_on_the_results": {"notes": ["The plasma frequency is 3.38 eV in the ab plane and 5.08 along c, with a root mean square of 4.03.", "The resistivity times λ is 23.6 × 10⁻¹⁶ Ω m² in the ab plane and 11.4 along c, with a harmonic mean of 17.4.", "The mean plasma frequency is 3.02 eV for the majority spin and 2.66 eV for the minority spin, which add in squares. In these sums the two spins have 0.23 and 0.16 states per eV and atom, with root-mean-square velocities of 5.31 and 5.58 × 10⁵ m/s. With one relaxation time, the current's spin polarisation is 13%, in favour of the majority spin.", "The remaining notes are on the crystal's structure and ground state.", "The crystal lies 83 meV per atom above another structure of this formula, one built by analogy with a form of CeNiIrGe₂, in space group P4/nmm."]}, "run_times": {"this_property": ["r²SCAN single point with band energies (5 atoms, 972 k-points, bands at 89 k-points, spin-polarised): 56 s on 4 vCPUs (Intel Xeon).", "r²SCAN single point with band energies, 4 runs (5 atoms, 972 k-points, spin-polarised): from 10 s (bands at 320 k-points) to 53 s (bands at 525 k-points) on 16 vCPUs, summing to 1.8 min.", "BoltzTraP2, band interpolation and Boltzmann transport, 3 runs (5 atoms, 8 bands): from 9 s (89 irreducible k-points) to 13 s (210 irreducible k-points) on 4 vCPUs (AMD EPYC), summing to 34 s.", "Together these used 34 vCPU-minutes."]}}